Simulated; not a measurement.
{"film": "RuSi", "face": "CsCl-type RuSi(110)", "precursor": "Ru(C6H6)(chd)", "co_reactants": ["SiH4", "H2"], "abbreviations": {"chd": "1,3-cyclohexadiene, C6H8", "C6H6": "benzene, C6H6"}, "about": "A calculated cycle of thermal atomic layer deposition (ALD), in growth on one face of the film itself, so it says nothing of nucleation on another material. Its values are calculated, and use a measurement only where they say so. The precursor and the process may never have been tried, and volatility wasn't calculated. * marks an adsorbed species, (g) a gas and (s) a solid. Formulas show which atoms are joined, and no multiple bonds.", "caveat": "In rev-vdW-DF2's tests of this slab with Cl, CO and an adatom, a finer k-mesh than the energies' moved an energy of adsorption by up to 0.03 eV (1.5%), a wider cell (where the site was the same) by 0.02 eV (1.1%), and more held layers by 0.04 eV (2.2%), where the percentages are of those energies' mean size. The film is taken to be this form of the crystal, though it may grow in another, or be amorphous.", "series": ["Thermal ALD on CsCl-type RuSi(110) with SiH4 and then H2, in which the metal's precursor changes", "Thermal ALD on CsCl-type RuSi(110) from Ru(C6H6)(chd), in which the co-reactant changes", "Thermal ALD from Ru(C6H6)(chd) and SiH4 and then H2, in which the film or its face changes"], "conditions": "Ru(C6H6)(chd) at 10 Pa for 2 s, then SiH4 at 100 Pa for 10 s, then H2 at 100 Pa for 10 s, each followed by 5 s in vacuum.", "method": {"slab": "The slab was cut from the crystal at rev-vdW-DF2's lattice (a = 2.931 Å), and is 6.3 Å thick, with its lowest 50% of atoms held and Ru and Si outermost. In rev-vdW-DF2 it had the lowest surface energy of 8 endings of 5 low-index faces that aren't polar, each in its smallest cell, at chemical potentials midway between those of the film's equilibria with its two neighbouring solids.", "dft": "Plane-wave PAW DFT in our DFT code. Each adsorbed fragment and each step was calculated alone on a slab about 11 to 14 Å wide. Learned potentials proposed poses and paths, and rev-vdW-DF2 gave the structures and the adsorbates' harmonic vibrations. r²SCAN+rVV10, optB88-vdW and RPBE are single points on those. optB88-vdW is close kin to rev-vdW-DF2, so their agreement shows little. RPBE has no dispersion, and can leave a molecule unbound on those structures, which acts as a false barrier to its landing, so its kinetics means little for bulky precursors.", "network": "The steps were listed by rule: the loss of each ligand, the scissions of small fragments, chosen transfers of H and of ligands, and the ways to volatile products. A step outside that list may be faster. A metal complex or silane that any of our cycles doses is taken only in the pose in which it lands, even where a step makes it on the face. Some have a form that is lower by 0.2 to about 2 eV, so such a step can be far too slow. A larger ligand breaks down only by the one or two routes that a rough search with the learned potential PET-MAD found easiest, and takes H in one order. That choice matters: for one Ru precursor, adding other cycles' carbon fragments cut the growth 7 to 600 times, and the precursor's own deposition thousands of times.", "rates": "Harmonic transition-state theory, on the adsorbates' own modes less a saddle's lowest, with those under 50 cm⁻¹ raised to that, and ideal gases with their full entropy. There's no tunnelling, and equivalent paths count once. Diffusion and a molecule's landing in its adsorbed state are assumed to have no barrier. An atom joins or leaves a solid, with no barrier, as a bare adatom. On a flat face a lone one usually lies well above the solid, so the last ligand may leave more easily at a real step or island. A metal atom can also do so with one of the face's O, as at a kink, and in a further run with one halogen. Either can give etching, which may or may not be real. Where DFT's layers of a compound film's own elements, or of Al or Zn, gather into islands, atoms also pass straight between those and the solids, which can speed etching as well as growth, though a step's values are a lone adatom's. Other atoms first have to leave theirs.", "simulation": "Our own mean-field rate equations, with 15 sites a nm² and nothing fitted to measurements, ran from the clean face for up to 100 cycles. Residues can go on building up for thousands, so even a growth that isn't marked as still changing may later fall, or stop. By-products never return, one with a metal, Si or B but no C or H leaves no faster than its vapour pressure in that functional allows (where it isn't also a reactant, and the calculated solids and 100 Pa of O2 can make it up; RPBE's is often many powers of ten above the others', and can give false etching), and the face keeps its structure. In a cycle, residues stay on top and block the face, and a solid that their chemical potentials favour is only noted. The precursor was also run by itself, on the steps that all its cycles on this face share, and once more with its metal's carbides, nitrides, oxides and phosphides free to grow and one atomic layer of the film within reach. Any carbon of its own can also become graphite, with no barrier, in a third such run, and in no other. In those three its own O, and its N except on a nitride, are crowded as its other fragments are. No other solid has a surface of its own, so the model can miss the growth of an oxide that ends a real window. The cycles ended sooner only where they repeated exactly, or were very slow to integrate. Any others are marked as still changing if their deposit varied by over 5% plus 0.005 atoms a nm² in the last 30, unless they swing. A swing's mean can depend on the time steps. The metal and each calculated compound of the film's two elements can grow, with no barrier to nucleation or to mixing, though a bare metal atom reaches a compound only through its pure solid, and one atomic layer of the earlier film can react in each cycle, or in the whole of a reactant's run by itself. Many windows rest on that depth. Si or B that nothing takes up stays adsorbed, so its dose limits itself by assumption. Bare foreign adatoms that are under 1e-20 a site name no solid, unless the face also holds islands of them, or bare carbon chains.", "crowding": "A fragment's binding weakens as in DFT's layers of it, or of one with the same two or more atoms other than H, and steeply beyond the densest, which a small cell can make too sharp for a large ligand. Any other, and NH3, is raised by the layer's spreading pressure times its van der Waals footprint, and if it's volatile by at most its binding. Any attraction in DFT's layers is left out, unless single atoms gather into islands. A gas with a calculated vapour pressure counts as volatile above 1e-4 Pa, a sharp switch that can itself start or stop the growth. Only this cycle's own layers lend their curves, so another cycle on this face may crowd the same fragment differently. A molecule that may lie on top of the layer takes almost no room, so one that evaporates slowly can pile up past a layer. A metal complex's saddle is raised as its reactants are, and any other by the mean of its two sides. There are no hydrogen bonds between unlike species, so NH3 and H2O are hindered too much. In 5678 of our rev-vdW-DF2 calculations of a fragment or a saddle in a layer of another, made after this rule was chosen, the mean rise was 0.52 eV, and 0.80 eV by this rule, whose mean error was 0.50 eV (77% of the rises' mean size). 40% of those layers were of O, CO, Cl or F, and 75% on pure metals. A full layer can jam, since a step's products need their whole size in it, which can give a false lack of growth. Growth can be very sensitive to those sizes: making one residue 7% smaller cut one cycle's a hundredfold, and giving fragments that differ only in H their own sizes, in place of one, moved some onsets by over 200 K, in several functionals alike. The model also assumes that H crowds only H, that bare metal atoms crowd only each other, that a co-reactant's own O, N, halogen, Si, B, Al or Zn species crowd only each other (but for O beside a halide or oxide precursor), and that all the rest crowd each other. In DFT's layers those groups do crowd each other. The assumption stands in for a real layer's defects and for reactions on top of it, so the groups' amounts can add up to more than a real face holds. One further run has a single group. Where a layer was calculated in two cells, and its lone fragment binds more strongly in the wider one than in the narrower, that gain is left out, as is any smaller repulsion."}, "checks_against_measurements": ["This model missed our pass mark against published processes (70% of each outcome right, and temperatures within 50 K, better than guessing their median and 75% in order). So did an earlier version, whose cases guided its changes. It ran at its own doses, on flat faces, and is fitted to no case, but wasn't built blind to any. Growth counted, self-limited or not, at any temperature that the paper tried, unless one foreign solid stayed favoured. The figures are rev-vdW-DF2's. Its new cases are too few for a pass. Of 6 processes that grew the metal, it grew it in 3, but all of those are just old cases with one more dose. In 6 that grew an oxide or a nitride, it grew no metal, but nothing else either. For 7 precursors, its temperatures of decomposition were a mean 219 K from the published ones (42% of the absolute temperature; +162 K with its sign), or 120 K (23%; +40 K) if their carbon can become graphite, against 85 K for guessing their median. Many of the published ones are only upper bounds, and one is disputed. On the old cases, which are no test of the changes, it grew the metal in 19 of the 24 that did (RPBE in 4, and rev-vdW-DF2 in 2 if every adsorbate crowds every other), and wrongly in 3 of the 11 that didn't. It was off by 78 K (16%; +58 K) in 18 lowest reported temperatures of growth, against 47 K for guessing, and by 267 K (50%; +255 K) in 8 of decomposition, or 126 K (24%; +37 K) with graphite, against 86 K. Temperatures outside 50 to 650 °C count as those ends, and without graphite 9 of the 15 precursors didn't decompose below 650 °C. Most of the processes that grew the metal burn the ligands of Ru, Rh or Ir, and none confirms the model's growth from a chloride, or of a silicide or an aluminide.", "Against the tabulated enthalpies of 26 whole reactions of 12 precursors (halides, carbonyls and RuO₄), for each molecule of precursor, the mean absolute error was 1.57 eV (47% of the mean size) in rev-vdW-DF2, 1.59 (47%) in r²SCAN+rVV10, 1.94 (57%) in optB88-vdW and 1.76 (52%) in RPBE. Every one was too far uphill in every method, so the methods' spread doesn't show this error. VASP repeated three of them in all but RPBE, and was a further 0.05 to 0.36 eV uphill (2% to 13% of the error). In rev-vdW-DF2, 93 differences between them of over 0.3 eV (5.1 on average) were 15% off, and 95% had the right sign. So rev-vdW-DF2 missed our pass mark (0.5 eV and 15%). For 3 that burn two precursors' ligands, the mean absolute error was 5.53 eV (8.9% of the mean size) in rev-vdW-DF2, 4.46 (7.1%) in r²SCAN+rVV10, 5.67 (9.1%) in optB88-vdW and 4.88 (7.8%) in RPBE. So rev-vdW-DF2 missed our pass mark (the same).", "Against 15 barriers of small molecules on Ru, Rh, Ir and NiAl, derived from measurements (three are those of functionals that match molecular beams, one of them RPBE), the mean absolute error was 0.41 eV (46% of the mean size) in rev-vdW-DF2, 0.50 (55%) in r²SCAN+rVV10, 0.35 (39%) in optB88-vdW and 0.16 (18%) in RPBE. On average rev-vdW-DF2 put the 7 from the gas 0.56 eV (77%) too low, the 5 splittings on the surface 0.29 eV (31%) too low and the 3 recombinations 0.28 eV (22%) too high. In rev-vdW-DF2, 29 differences between them of over 0.2 eV (0.87 on average) were 58% off, and 86% had the right sign. So rev-vdW-DF2 missed our pass mark (0.2 eV and 25%, with differences under 50% off and 85% right in sign). RPBE met it. Trends between faces are barely tested. No measured case had a halogen, a precursor or a large ligand, or was on Mo or a silicide.", "Against 9 binding energies of H, O and small molecules on Ru, Rh and Ir, derived from measurements, the mean absolute error was 0.33 eV (29% of the mean size) in rev-vdW-DF2, 0.49 (43%) in r²SCAN+rVV10, 0.33 (29%) in optB88-vdW and 0.29 (25%) in RPBE. In rev-vdW-DF2, all of them were too strong. RPBE's error is mostly that of NH₃ and two alkanes, which it binds too weakly or not at all. In rev-vdW-DF2, 7 differences between them of over 0.2 eV (0.61 on average) were 25% off, and 100% had the right sign. So rev-vdW-DF2 missed our pass mark (0.2 eV and 25%, with differences under 50% off and 85% right in sign). Trends between faces are barely tested. No measured case had a halogen, a precursor or a large ligand, or was on Mo or a compound."], "this_network": {"fragments": 58, "steps": {"with a saddle": 67, "with an estimated top": 5}, "layers": 12}, "how_steps_are_given": "Each functional's list is the reaction energy and the barrier (electronic, in eV), and log10 of the rate constant per second at 200, 300 and 400 °C. All are for the bare face, and count from reactants that lie apart, so crowding changes them. A rate is the constant times each reactant's coverage, and a landing's is for one site at its dose's pressure. The bonds and the prefactor are rev-vdW-DF2's, and the prefactor goes with the electronic barrier at 300 °C. The lists of fastest steps rank only scissions, chosen transfers and desorption, and not additions or most other reverse steps, which may be faster.", "cycle": {"simulation": "rev-vdW-DF2's at 400 °C", "outcome": "self-limited growth, off the film's composition, with solid SiC favoured", "its last cycle's balance for each Ru atom, to two figures, without traces but with side reactions, which an endless supply of gas can make huge": "Ru(C6H6)(chd)(g) + 1.5 SiH4(g) → 0.5 Ru2Si3(s) + 1.9 C6H6(g) + 0.13 C2H4(g) + 3.7 H2(g) + 0.09 CH4(g)", "route": "One closed route along that cycle's net flows, for one unit of Ru2Si3. Others run beside it, so its net reaction needn't be the balance. On balance this route takes up no H2.", "net": {"reaction": "2 Ru(C6H6)(chd)(g) + 3 SiH4(g) → Ru2Si3(s) + 4 C6H6(g) + 8 H2(g)", "electronic energy, and free energy at 200, 300 and 400 °C with each gas at 1 bar, in eV": {"rev-vdW-DF2": [-5.68, -10.27, -11.09, -11.93], "r²SCAN+rVV10": [-5.45, -10.03, -10.85, -11.69], "optB88-vdW": [-5.46, -10.05, -10.87, -11.71], "RPBE": [-5.65, -10.24, -11.06, -11.9]}, "agreement": "The functionals agree on the sign at 300 °C, where they differ by up to 0.24 eV, or 2% of its mean size.", "by_other_methods": {"about": "Enthalpy at 298 K, partly from measurement. The gases and the solid's free atoms are in each method, in Gaussians, with rev-vdW-DF2's vibrations. The atoms condense by their elements' measured enthalpies of sublimation (CRC Handbook, 2000), and a compound forms from its elements in rev-vdW-DF2. It has no spin–orbit coupling, whose lowering of a heavy atom would put deposition further downhill. No rate or simulation uses it. Against the tabulated enthalpies of 12 reductions of gaseous halides and oxides by H₂, the mean absolute error was 0.46 eV (20% of the mean size) in ωB97M-V, 0.55 (23%) in ωB97M(2) and 0.35 (15%) in CCSD(T). So ωB97M-V missed our pass mark (0.5 eV and 15%). On the 26 reactions by which the slabs' methods were checked, the mean absolute error was 0.72 eV (21% of the mean size) in ωB97M-V, 0.85 (25%) in ωB97M(2) and 0.32 (9.4%) in CCSD(T). On the 3 that burn ligands, the mean absolute error was 1.68 eV (2.7% of the mean size) in ωB97M-V, 1.68 (2.7%) in ωB97M(2) and 0.32 (2.1%) in CCSD(T) (on the 1 that gave a value). No scored case had Rh or Ir.", "enthalpy_at_25_°C_eV": {"CCSD(T)": -5.53, "ωB97M-V": -6.34, "ωB97M(2)": -4.52}}}, "doses": [{"dose": "Ru(C6H6)(chd)", "sum": "2 Ru(C6H6)(chd)(g) + 3 Si* → Ru2Si3(s) + 2 C6H6(g) + 2 cyclo[CCCHCHCHCH]* + 4 H2(g)", "steps": [{"step": "Ru(C6H6)(chd)(g) → Ru(C6H6)(chd)*", "times": "2", "rev-vdW-DF2": [-0.84, 0.0, 3.7, 3.7, 3.6], "r²SCAN+rVV10": [-1.0, 0.0, 3.7, 3.7, 3.6], "optB88-vdW": [-0.91, 0.0, 3.7, 3.7, 3.6], "RPBE": [0.45, 0.45, -6.2, -5.2, -4.4]}, {"step": "Ru(C6H6)(chd)* → Ru(cyclo[CH2CHCHCHCHCH])(C6H6)* + H*", "times": "2", "rev-vdW-DF2": [-0.71, 0.58, 7.6, 8.5, 9.2], "r²SCAN+rVV10": [-0.67, 0.62, 7.1, 8.1, 8.9], "optB88-vdW": [-0.46, 0.59, 7.5, 8.4, 9.1], "RPBE": [0.91, 0.91, 3.0, 4.5, 5.6], "bonds_at_the_saddle": "C–H 1.69 Å", "log10_prefactor": 13.6}, {"step": "Ru(cyclo[CH2CHCHCHCHCH])(C6H6)* → Ru(C6H6)* + cyclo[CH2CHCHCHCHCH]*", "times": "2", "rev-vdW-DF2": [-1.2, 1.06, 3.4, 5.4, 6.7], "r²SCAN+rVV10": [-1.41, 1.09, 3.1, 5.1, 6.5], "optB88-vdW": [-1.3, 0.94, 4.7, 6.4, 7.6], "RPBE": [-1.9, 0.73, 6.8, 8.2, 9.1], "bonds_at_the_saddle": "Ru–C 3.52 Å", "log10_prefactor": 14.6}, {"step": "Ru(C6H6)* → Ru(cyclo[CCHCHCHCHCH])* + H*", "times": "2", "rev-vdW-DF2": [1.34, 1.7, -4.2, -1.3, 0.7], "r²SCAN+rVV10": [1.43, 1.88, -6.1, -2.9, -0.6], "optB88-vdW": [1.44, 1.78, -5.0, -2.0, 0.2], "RPBE": [1.68, 2.01, -7.5, -4.0, -1.6], "bonds_at_the_saddle": "C–H 1.67 Å", "log10_prefactor": 13.7}, {"step": "Ru(cyclo[CCHCHCHCHCH])* → Ru* + cyclo[CCHCHCHCHCH]*", "times": "2", "rev-vdW-DF2": [0.67, 1.2, 0.2, 2.4, 3.9], "r²SCAN+rVV10": [0.53, 1.39, -1.8, 0.7, 2.5], "optB88-vdW": [0.53, 1.05, 1.7, 3.6, 5.0], "RPBE": [0.76, 1.4, -2.0, 0.6, 2.4], "bonds_at_the_saddle": "Ru–C 2.42 Å", "log10_prefactor": 12.9}, {"step": "cyclo[CH2CHCHCHCHCH]* → C6H6* + H*", "times": "2", "rev-vdW-DF2": [-0.01, 0.78, 7.3, 8.5, 9.3], "r²SCAN+rVV10": [-0.01, 0.85, 6.5, 7.8, 8.8], "optB88-vdW": [-0.03, 0.76, 7.4, 8.6, 9.5], "RPBE": [-0.05, 0.71, 8.0, 9.1, 9.9], "bonds_at_the_saddle": "C–H 1.46 Å", "log10_prefactor": 15.3}, {"step": "C6H6* → C6H6(g)", "times": "2", "rev-vdW-DF2": [0.74, 0.74, 9.3, 10.6, 11.4], "r²SCAN+rVV10": [0.82, 0.82, 8.5, 9.9, 10.8], "optB88-vdW": [0.64, 0.64, 10.4, 11.5, 12.2], "RPBE": [-0.68, 0.0, 13.0, 13.1, 13.1], "log10_prefactor": 17.1}, {"step": "cyclo[CCHCHCHCHCH]* → cyclo[CCCHCHCHCH]* + H*", "times": "2", "rev-vdW-DF2": [0.55, 0.93, 4.7, 6.3, 7.4], "r²SCAN+rVV10": [0.63, 1.01, 3.9, 5.6, 6.8], "optB88-vdW": [0.55, 0.96, 4.4, 6.0, 7.1], "RPBE": [0.35, 0.74, 6.7, 7.9, 8.7], "bonds_at_the_saddle": "C–H 1.69 Å", "log10_prefactor": 14.4}, {"step": "2 H* → H2*", "times": "4", "rev-vdW-DF2": [0.1, 0.2, 10.9, 11.2, 11.5], "r²SCAN+rVV10": [0.07, 0.17, 11.2, 11.5, 11.7], "optB88-vdW": [0.12, 0.24, 10.4, 10.8, 11.2], "RPBE": [0.05, 0.16, 11.3, 11.6, 11.8], "bonds_at_the_saddle": "H–H 1.32 Å", "log10_prefactor": 12.9}, {"step": "H2* → H2(g)", "times": "4", "rev-vdW-DF2": [0.35, 0.35, 11.5, 12.1, 12.4], "r²SCAN+rVV10": [0.48, 0.48, 10.1, 10.9, 11.4], "optB88-vdW": [0.26, 0.26, 12.5, 12.8, 13.1], "RPBE": [0.13, 0.13, 13.0, 13.1, 13.1], "log10_prefactor": 15.1}, {"step": "Ru* → Ru(s)", "times": "2", "reaction_energy_eV": {"rev-vdW-DF2": -1.86, "r²SCAN+rVV10": -1.65, "optB88-vdW": -1.77, "RPBE": -1.63}}, {"step": "2/3 Ru(s) + Si* → 1/3 Ru2Si3(s)", "times": "3", "reaction_energy_eV": {"rev-vdW-DF2": -1.12, "r²SCAN+rVV10": -1.31, "optB88-vdW": -1.09, "RPBE": -1.26}}]}, {"dose": "SiH4", "sum": "3 SiH4(g) → 6 H2(g) + 3 Si*", "steps": [{"step": "SiH4(g) → SiH4*", "times": "3", "rev-vdW-DF2": [-1.57, 0.0, 5.2, 5.1, 5.1], "r²SCAN+rVV10": [-1.78, 0.0, 5.2, 5.1, 5.1], "optB88-vdW": [-1.37, 0.0, 5.2, 5.1, 5.1], "RPBE": [-0.94, 0.0, 5.2, 5.1, 5.1]}, {"step": "SiH4* → SiH3* + H*, with no saddle by assumption", "times": "3", "note": "Many starts of SiH4* fell apart as they relaxed on the learned potential PET-MAD, so the simulation lets it split and rejoin with no saddle, beside any path that has one. DFT didn't test that.", "reaction_energy_eV": {"rev-vdW-DF2": 0.0, "r²SCAN+rVV10": 0.05, "optB88-vdW": -0.03, "RPBE": 0.03}}, {"step": "SiH3* → SiH2* + H*", "times": "3", "rev-vdW-DF2": [0.3, 0.61, 7.8, 8.9, 9.6], "r²SCAN+rVV10": [0.36, 0.72, 6.7, 7.9, 8.8], "optB88-vdW": [0.3, 0.64, 7.5, 8.6, 9.4], "RPBE": [0.33, 0.67, 7.2, 8.4, 9.2], "bonds_at_the_saddle": "Si–H 3.53 Å", "log10_prefactor": 14.2}, {"step": "SiH2* → SiH* + H*", "times": "3", "rev-vdW-DF2": [0.11, 0.44, 9.3, 10.0, 10.5], "r²SCAN+rVV10": [0.06, 0.43, 9.4, 10.1, 10.6], "optB88-vdW": [0.2, 0.55, 8.2, 9.1, 9.7], "RPBE": [0.21, 0.57, 8.0, 9.0, 9.6], "bonds_at_the_saddle": "Si–H 3.46 Å", "log10_prefactor": 13.9}, {"step": "SiH* → Si* + H*", "times": "3", "rev-vdW-DF2": [0.17, 0.42, 9.6, 10.3, 10.8], "r²SCAN+rVV10": [0.28, 0.58, 8.0, 9.0, 9.7], "optB88-vdW": [0.19, 0.46, 9.2, 9.9, 10.5], "RPBE": [0.26, 0.51, 8.6, 9.5, 10.1], "bonds_at_the_saddle": "Si–H 2.82 Å", "log10_prefactor": 14.0}, {"step": "2 H* → H2*", "times": "6", "values": "as above"}, {"step": "H2* → H2(g)", "times": "6", "values": "as above"}]}, {"dose": "H2", "sum": "2 cyclo[CCCHCHCHCH]* + 2 H2(g) → 2 C6H6(g)", "steps": [{"step": "H2(g) → H2*", "times": "2", "rev-vdW-DF2": [-0.35, 0.0, 5.8, 5.7, 5.7], "r²SCAN+rVV10": [-0.48, 0.0, 5.8, 5.7, 5.7], "optB88-vdW": [-0.26, 0.0, 5.8, 5.7, 5.7], "RPBE": [-0.13, 0.0, 4.9, 4.8, 4.8]}, {"step": "H2* → 2 H*", "times": "2", "rev-vdW-DF2": [-0.1, 0.09, 12.7, 12.8, 12.8], "r²SCAN+rVV10": [-0.07, 0.09, 12.7, 12.8, 12.8], "optB88-vdW": [-0.12, 0.12, 12.4, 12.5, 12.6], "RPBE": [-0.05, 0.1, 12.6, 12.7, 12.8], "bonds_at_the_saddle": "H–H 1.32 Å", "log10_prefactor": 13.6}, {"step": "cyclo[CCCHCHCHCH]* + H* → cyclo[CCHCHCHCHCH]*", "times": "2", "rev-vdW-DF2": [-0.55, 0.37, 8.6, 9.3, 9.8], "r²SCAN+rVV10": [-0.63, 0.38, 8.6, 9.3, 9.8], "optB88-vdW": [-0.55, 0.41, 8.2, 9.0, 9.5], "RPBE": [-0.35, 0.39, 8.4, 9.1, 9.7], "bonds_at_the_saddle": "C–H 1.69 Å", "log10_prefactor": 12.6}, {"step": "cyclo[CCHCHCHCHCH]* + H* → C6H6*", "times": "2", "rev-vdW-DF2": [-0.36, 0.76, 5.3, 6.7, 7.7], "r²SCAN+rVV10": [-0.3, 0.88, 4.1, 5.7, 6.9], "optB88-vdW": [-0.34, 0.77, 5.3, 6.7, 7.7], "RPBE": [-0.38, 0.51, 8.0, 9.0, 9.7], "bonds_at_the_saddle": "C–H 1.76 Å", "log10_prefactor": 13.4}, {"step": "C6H6* → C6H6(g)", "times": "2", "values": "as above"}]}]}, "competing_reactions": {"fastest_steps_of_each_reactant_and_ligand": {"Ru(C6H6)(chd)*": [{"step": "Ru(C6H6)(chd)* → Ru(C6H6)(chd)(g)", "rev-vdW-DF2": [0.84, 0.84, 9.1, 10.6, 11.5], "r²SCAN+rVV10": [1.0, 1.0, 7.5, 9.2, 10.4], "optB88-vdW": [0.91, 0.91, 8.3, 9.9, 11.0], "RPBE": [-0.45, 0.0, 13.0, 13.1, 13.1], "log10_prefactor": 18.0}, {"step": "Ru(C6H6)(chd)* → Ru(cyclo[CCHCHCHCHCH])(chd)* + H*", "rev-vdW-DF2": [-1.32, 0.48, 8.1, 8.9, 9.4], "r²SCAN+rVV10": [-1.39, 0.49, 8.0, 8.7, 9.3], "optB88-vdW": [-1.26, 0.52, 7.6, 8.5, 9.0], "RPBE": [-0.32, 0.73, 5.4, 6.6, 7.5], "bonds_at_the_saddle": "C–H 1.46 Å", "log10_prefactor": 13.0}, {"step": "Ru(C6H6)(chd)* → Ru(cyclo[CH2CHCHCHCHCH])(C6H6)* + H*", "values": "as above"}], "SiH4*": [{"step": "SiH4* → SiH3* + H*, with no saddle by assumption", "values": "as above"}, {"step": "SiH4* → SiH3* + H*", "rev-vdW-DF2": [0.0, 0.35, 10.1, 10.7, 11.2], "r²SCAN+rVV10": [0.05, 0.44, 9.2, 9.9, 10.5], "optB88-vdW": [-0.03, 0.36, 10.1, 10.7, 11.2], "RPBE": [0.03, 0.41, 9.6, 10.3, 10.8], "bonds_at_the_saddle": "Si–H 3.26 Å", "log10_prefactor": 13.9}, {"step": "SiH4* → SiH4(g)", "rev-vdW-DF2": [1.57, 1.57, -0.4, 2.4, 4.4], "r²SCAN+rVV10": [1.78, 1.78, -2.7, 0.5, 2.8], "optB88-vdW": [1.37, 1.37, 1.7, 4.2, 5.9], "RPBE": [0.94, 0.94, 6.3, 7.9, 9.1], "log10_prefactor": 16.2}], "H2*": [{"step": "H2* → 2 H*", "values": "as above"}, {"step": "H2* → H2(g)", "values": "as above"}], "chd*": [{"step": "chd* → cyclo[CH2CHCHCHCHCH]* + H*", "rev-vdW-DF2": [0.16, 0.89, 5.6, 7.0, 7.9], "r²SCAN+rVV10": [0.17, 0.97, 4.8, 6.3, 7.3], "optB88-vdW": [0.19, 0.91, 5.4, 6.8, 7.7], "RPBE": [0.33, 0.97, 4.8, 6.3, 7.3], "bonds_at_the_saddle": "C–H 1.65 Å", "log10_prefactor": 14.8}, {"step": "chd* → chd(g)", "rev-vdW-DF2": [1.53, 1.53, 2.6, 5.3, 7.1], "r²SCAN+rVV10": [1.67, 1.67, 1.2, 4.1, 6.1], "optB88-vdW": [1.41, 1.41, 3.9, 6.4, 8.1], "RPBE": [0.05, 0.05, 13.0, 13.1, 13.1], "log10_prefactor": 18.8}], "C6H6*": [{"step": "C6H6* → C6H6(g)", "values": "as above"}, {"step": "C6H6* → cyclo[CCHCHCHCHCH]* + H*", "rev-vdW-DF2": [0.36, 1.12, 3.2, 5.1, 6.4], "r²SCAN+rVV10": [0.3, 1.18, 2.6, 4.6, 6.0], "optB88-vdW": [0.34, 1.11, 3.4, 5.2, 6.5], "RPBE": [0.38, 0.89, 5.8, 7.2, 8.2], "bonds_at_the_saddle": "C–H 1.76 Å", "log10_prefactor": 15.0}]}, "the_precursor_alone": {"about": "One dose and purge of the precursor on the clean face at 400 °C, in rev-vdW-DF2's simulation.", "gases_given_off_less_taken_up_per_nm2": {"H2(g)": 2.6, "Ru(C6H6)(chd)(g)": -1.5, "C6H6(g)": 0.75}, "left_on_each_nm2": {"cyclo[CCCHCHCHCH]*": 1.2, "Ru(cyclo[CH2CHCHCHCHCH])*": 0.84, "CCHCHCHC*": 0.19, "C2*": 0.1}, "one_of_its_routes": "Ru(C6H6)(chd)(g) → Ru(cyclo[CH2CHCHCHCHCH])* + cyclo[CCCHCHCHCH]* + 3/2 H2(g)", "steps": [{"step": "Ru(C6H6)(chd)(g) → Ru(C6H6)(chd)*", "values": "as above"}, {"step": "Ru(C6H6)(chd)* → Ru(cyclo[CCHCHCHCHCH])(chd)* + H*", "values": "as above"}, {"step": "Ru(cyclo[CCHCHCHCHCH])(chd)* → Ru(chd)* + cyclo[CCHCHCHCHCH]*", "rev-vdW-DF2": [0.22, 0.87, 3.9, 5.6, 6.7], "r²SCAN+rVV10": [0.14, 0.92, 3.4, 5.1, 6.3], "optB88-vdW": [0.18, 0.76, 5.1, 6.5, 7.5], "RPBE": [-0.03, 0.56, 7.3, 8.3, 9.1], "bonds_at_the_saddle": "Ru–C 2.48 Å", "log10_prefactor": 13.2}, {"step": "Ru(chd)* → Ru(cyclo[CH2CHCHCHCHCH])* + H*", "rev-vdW-DF2": [0.09, 0.43, 9.7, 10.3, 10.8], "r²SCAN+rVV10": [0.08, 0.42, 9.9, 10.5, 10.9], "optB88-vdW": [0.16, 0.53, 8.6, 9.4, 10.0], "RPBE": [0.2, 0.48, 9.2, 9.9, 10.4], "bonds_at_the_saddle": "C–H 1.46 Å", "log10_prefactor": 14.1}, {"step": "cyclo[CCHCHCHCHCH]* → cyclo[CCCHCHCHCH]* + H*", "values": "as above"}, {"step": "2 H* → H2*", "times": "3/2", "values": "as above"}, {"step": "H2* → H2(g)", "times": "3/2", "values": "as above"}]}, "by_thermodynamics": {"about": "Each reactant's most favourable overall reaction by itself or with the film, whatever its rate, among the calculated solids and this network's gases, by rev-vdW-DF2's free energy at 300 °C.", "Ru(C6H6)(chd)": {"reaction": "Ru(C6H6)(chd)(g) → Ru(s) + 17/2 C(s) + 7/2 CH4(g)", "electronic energy, and free energy at 200, 300 and 400 °C with each gas at 1 bar, in eV": {"rev-vdW-DF2": [-5.39, -7.0, -7.3, -7.58], "r²SCAN+rVV10": [-5.57, -7.17, -7.47, -7.75], "optB88-vdW": [-5.54, -7.15, -7.45, -7.73], "RPBE": [-4.44, -6.05, -6.35, -6.63]}, "agreement": "The functionals agree on the sign at 300 °C, where they differ by up to 1.12 eV, or 16% of its mean size."}, "SiH4": {"reaction": "2 RuSi(s) + SiH4(g) → Ru2Si3(s) + 2 H2(g)", "electronic energy, and free energy at 200, 300 and 400 °C with each gas at 1 bar, in eV": {"rev-vdW-DF2": [-0.82, -1.31, -1.4, -1.49], "r²SCAN+rVV10": [-0.67, -1.16, -1.25, -1.34], "optB88-vdW": [-0.82, -1.3, -1.39, -1.49], "RPBE": [-0.56, -1.05, -1.14, -1.23]}, "agreement": "The functionals agree on the sign at 300 °C, where they differ by up to 0.26 eV, or 20% of its mean size."}, "H2": "none"}, "decomposition_in_the_gas": {"method": "Single points in Gaussian bases in our DFT code, on PBE0-D3(BJ) structures, for the single steps that a search with the learned potential OrbMol-v2 found likeliest. Saddles have transition-state theory's rates, and bonds that break without one a ceiling, from rejoining at every collision. The rates are for 10 Pa of the vapour in 100 Pa of N2, and are forward ones alone, so less is lost where the products rejoin. Surfaces, chains and routes of several steps aren't counted, and can be far faster. Against 5 measured rates of silanes' and aluminium alkyls' eliminations at high pressure, the rates were off by a mean factor of 18.1 in ωB97M-V, 19.8 in PBE0-D3(BJ) and 86.0 in r²SCAN-D4. As free-energy barriers, in ωB97M-V, 8 differences between them of over 0.2 eV (0.68 on average) were 29% off, and 100% had the right sign. So ωB97M-V missed our pass mark (tenfold, with differences under 50% off and 85% right in sign). No transition metal's rate was checked, nor the slowing at low pressure. These rates aren't in the simulation.", "Ru(C6H6)(chd)": {"fastest_at_400_°C": "Ru(C6H6)(chd) → Ru(chd) + C6H6", "doubts": ["A cyclic diene can pass its hydrogens to the metal and on to another ligand, or lose them as H2, in several steps, which the total lacks.", "Some of these results are doubtful; see the notes after them."], "log10 of a ceiling on the calculated channels' forward rate per second at 200, 300 and 400 °C": {"ωB97M-V": [-14.0, -8.3, -4.3], "PBE0-D3(BJ)": [-14.0, -8.3, -4.3], "r²SCAN-D4": [-15.0, -9.1, -5.0], "ωB97M(2)": [-20.2, -13.4, -8.6], "CCSD(T)": [-17.6, -11.3, -6.8]}, "notes_on_the_results": {"doubts": ["ωB97M-V's energy of Ru(C6H6)(chd) → Ru(chd) + C6H6 is 33 kJ/mol below CCSD(T)'s 338 (both electronic), so the main value is unsure.", "The energy of Ru(C6H6)(chd) → Ru(chd) + C6H6 by ωB97M(2) lies 47 kJ/mol outside the other functionals' 305 to 314 (all electronic). Either side may be wrong."]}}, "SiH4": {"fastest_at_400_°C": "SiH4 → SiH2 + H2", "doubts": ["This molecule is one of the check's. At 837 °C and high pressure, ωB97M-V's rate for single molecules is 7.4 times too slow."], "log10 of the calculated channels' forward rate per second at 200, 300 and 400 °C": {"ωB97M-V": [-13.9, -9.4, -6.3], "PBE0-D3(BJ)": [-14.8, -10.2, -6.9], "r²SCAN-D4": [-15.2, -10.5, -7.2], "ωB97M(2)": [-14.9, -10.2, -7.0], "CCSD(T)": [-14.4, -9.8, -6.7]}}, "H2": {"fastest_at_400_°C": "H2 → 2 H", "log10 of a ceiling on the calculated channels' forward rate per second at 200, 300 and 400 °C": {"ωB97M-V": [-39.8, -31.6, -25.8], "PBE0-D3(BJ)": [-38.0, -30.1, -24.5], "r²SCAN-D4": [-39.4, -31.3, -25.6], "ωB97M(2)": [-39.8, -31.6, -25.8], "CCSD(T)": [-40.2, -31.9, -26.1]}}}}, "simulated_growth": {"about": "Simulated every 25 °C. Growth is the metal's atoms a nm² in the last cycle, and counts from 0.15. It's unlimited, as in chemical vapour deposition, if it's over 30 or if a dose of the precursor by itself still deposits over a quarter as much after 200 to 1,900 s of it, on the shared steps, which lack any traps or routes that this cycle's add. That deposit may then still be changing, by tenfold or more. What one reactant deposits otherwise is named at about that share, and etching is a net loss of the metal. Such rates assume an endless supply of gas. Self-limited growth needn't be saturated, since the cycle may clear the residues that stop a reactant by itself. A window is where growth is self-limited, the metal's share of the deposit is within 9 at.% of the film's, the precursor doesn't go on depositing with its residues, and no foreign solid is named. One is named only if it's favoured at the end of every dose (in unlimited growth, of the precursor's), among the elements and the incomplete set of compounds, nearly all binary, that were calculated. The face also has to hold over one atom a nm² of each of its foreign elements, even if only in whole ligands, so a solid may be favoured within a window too. Of several, the one that gains most for each of its atoms is named, though another may be more stable. All four functionals put every checked deposition from a halide, a carbonyl or RuO4 too far uphill, by about half of its enthalpy's mean size, so a lack of growth, or etching, may be false even where they agree.", "doubt": "Any metal from the precursor by itself grows at this compound face's rates, though it would soon cover the face, so such growth may be false. The precursor's carbon has no sink in the model's main runs, so any that stays shuts the face, and limits the growth by assumption. A lack of deposition by the precursor alone, or a window's upper end, is therefore no sign that it's stable. In the other limit, if its carbon can also become graphite with no barrier, which may be too easy, the precursor alone first goes on depositing at 425 °C in rev-vdW-DF2. Only bare C atoms and chains become graphite, so any other fragments can jam the face, and delay that by over 100 K. ", "rev-vdW-DF2": {"outcomes": {"50 to 200 °C": "no growth of RuSi", "225 to 350 °C": "no growth of RuSi, with solid SiC favoured", "375 to 400 °C": "self-limited growth, off the film's composition, with solid SiC favoured", "425 to 650 °C": "self-limited growth, off the film's composition"}, "°C": [100, 150, 200, 250, 300, 350, 400], "Ru in a cycle": [0, 0, 0, 0, 0, 0.098, 0.81], "Si in a cycle": [0, 0, 0, 0, 0.0072, 0.15, 1.2], "Ru from the precursor alone, with no sink for its carbon": [0, 0, 0, 0, 0, 0, 0.024], "Ru from the precursor alone, if its residues can form solids, and its carbon graphite, with no barrier": [0, 0, 0, 0, 0, 0.0051, 0.069], "still_changing_in_the_last_cycle": "250 °C", "C left in broken ligands by its first dose": [8.5, 6.5, 6.3, 6.1, 6.5, 8.5, 8.7], "at_350_°C_where_the_cycles_give_no_growth": {"left_on_each_nm2": {"Si*": 14, "Ru(cyclo[CH2CHCHCHCHCH])*": 2.6}, "most_limiting_step": "Ru(cyclo[CH2CHCHCHCHCH])* → Ru* + cyclo[CH2CHCHCHCHCH]*, in the dose and purge of SiH4. Its barrier on the bare face is 1.92 eV. Made ten times faster both ways, it raises the growth a few cycles later from 0.098 to 0.66, the most of 27 tried that pile up no residue. Over the last 20 of 200 more cycles the mean growth is 0.66 with that haste, and 0.098 without. It makes a bare adatom, which real growth may not need."}}, "r²SCAN+rVV10": {"outcomes": {"50 to 225 °C": "no growth of RuSi", "250 to 375 °C": "no growth of RuSi, with solid SiC favoured", "400 to 425 °C": "self-limited growth, off the film's composition, with solid SiC favoured", "450 to 600 °C": "self-limited growth, off the film's composition", "625 to 650 °C": "self-limited growth, off the film's composition; the precursor by itself deposits more if its residues can form RuC (which is unstable to its elements at 300 °C, and so stands for an impure film)"}, "°C": [100, 150, 200, 250, 300, 350, 400], "Ru in a cycle": [0, 0, 0, 0, 0, 0.035, 0.41], "Si in a cycle": [0, 0, 0, 0, 0, 0.052, 0.62], "Ru from the precursor alone, with no sink for its carbon": [0, 0, 0, 0, 0, 0, 0.025], "Ru from the precursor alone, if its residues can form solids, and its carbon graphite, with no barrier": [0, 0, 0, 0, 0, 0, 0.038], "C left in broken ligands by its first dose": [9.8, 9.2, 6.7, 6.6, 6.4, 6.4, 7.0], "at_375_°C_where_the_cycles_give_no_growth": {"left_on_each_nm2": {"Si*": 14, "Ru(cyclo[CH2CHCHCHCHCH])*": 2.6}, "most_limiting_step": "Ru(cyclo[CH2CHCHCHCHCH])* → Ru* + cyclo[CH2CHCHCHCHCH]*, in the dose and purge of SiH4. Its barrier on the bare face is 1.97 eV. Made ten times faster both ways, it raises the growth a few cycles later from 0.14 to 0.81, the most of 28 tried that pile up no residue. Over the last 20 of 200 more cycles the mean growth is 0.81 with that haste, and 0.14 without. It makes a bare adatom, which real growth may not need."}}, "optB88-vdW": {"outcomes": {"50 to 200 °C": "no growth of RuSi", "225 to 300 °C": "no growth of RuSi, with solid SiC favoured", "325 to 375 °C": "self-limited growth, off the film's composition, with solid SiC favoured", "400 to 650 °C": "self-limited growth, off the film's composition"}, "°C": [100, 150, 200, 250, 300, 350, 400], "Ru in a cycle": [0, 0, 0, 0.011, 0.12, 1.1, 2.3], "Si in a cycle": [0, 0, 0, 0.017, 0.18, 1.6, 3.4], "Ru from the precursor alone, with no sink for its carbon": [0, 0, 0, 0, 0.0091, 0.015, 0], "Ru from the precursor alone, if its residues can form solids, and its carbon graphite, with no barrier": [0, 0, 0, 0, 0.0091, 0.015, 0.029], "earlier_cycles_that_did_grow_where_the_last_doesn't,_if_ten_or_more": {"300 °C": 11}, "C left in broken ligands by its first dose": [6.3, 5.8, 5.6, 5.3, 5.4, 8.0, 8.7], "at_300_°C_where_the_cycles_give_no_growth": {"left_on_each_nm2": {"Si*": 14, "Ru(cyclo[CH2CHCHCHCHCH])*": 2.6, "Ru(C6H6)*": 0.06}, "most_limiting_step": "Ru(cyclo[CH2CHCHCHCHCH])* → Ru* + cyclo[CH2CHCHCHCHCH]*, in the dose and purge of SiH4. Its barrier on the bare face is 1.77 eV. Made ten times faster both ways, it raises the growth a few cycles later from 0.12 to 0.73, the most of 20 tried that pile up no residue. Over the last 20 of 200 more cycles the mean growth is 0.74 with that haste, and 0.12 without. It makes a bare adatom, which real growth may not need."}}, "RPBE": {"outcomes": {"50 to 650 °C": "no growth of RuSi"}, "°C": [100, 150, 200, 250, 300, 350, 400], "Ru in a cycle": [0, 0, 0, 0, 0, 0, 0], "Si in a cycle": [0, 0, 0, 0, 0, 0, 0], "Ru from the precursor alone, with no sink for its carbon": [0, 0, 0, 0, 0, 0, 0], "Ru from the precursor alone, if its residues can form solids, and its carbon graphite, with no barrier": [0, 0, 0, 0, 0, 0, 0], "C left in broken ligands by its first dose": [0, 0, 0, 0, 0, 0, 0], "at_400_°C_where_the_cycles_give_no_growth": {"left_on_each_nm2": {"Si*": 14}}}, "rev-vdW-DF2, if every adsorbate crowds every other": {"50 to 175 °C": "no growth of RuSi", "200 to 250 °C": "no growth of RuSi, with solid SiC favoured", "275 to 325 °C": "no growth of RuSi, with solid C favoured", "350 °C": "no growth of RuSi, with solid SiC favoured", "375 to 400 °C": "no growth of RuSi", "425 to 500 °C": "no growth of RuSi, with solid C favoured", "525 to 550 °C": "no growth of RuSi, with solid C favoured; the precursor by itself deposits more if its residues can form RuC (which is unstable to its elements at 300 °C, and so stands for an impure film)", "575 to 650 °C": "no growth of RuSi; the precursor by itself deposits more if its residues can form RuC (which is unstable to its elements at 300 °C, and so stands for an impure film)"}}, "one_simulated_cycle": {"about": "Cycle 21 of rev-vdW-DF2's simulation at 400 °C, on each nm². Only the largest amounts are given.", "doses": [{"dose": "Ru(C6H6)(chd)", "gases_given_off_less_taken_up": {"H2(g)": 1.5, "Ru(C6H6)(chd)(g)": -0.81, "C6H6(g)": 0.47}, "left_after_its_purge": {"Si*": 14, "Ru(cyclo[CH2CHCHCHCHCH])*": 1.7, "cyclo[CCCHCHCHCH]*": 0.65, "CCHCHCHC*": 0.12, "C2*": 0.065}, "change_in_solids": {"Ru2Si3(s)": 0.22}}, {"dose": "SiH4", "gases_given_off_less_taken_up": {"H2(g)": 2.7, "SiH4(g)": -1.3, "C6H6(g)": 0.22}, "left_after_its_purge": {"Si*": 14, "Ru(cyclo[CH2CHCHCHCHCH])*": 1.5, "cyclo[CCCHCHCHCH]*": 0.62, "CCHCHCHC*": 0.13, "C2*": 0.082}, "change_in_solids": {"Ru2Si3(s)": 0.099}}, {"dose": "H2", "gases_given_off_less_taken_up": {"H2(g)": -1.1, "C6H6(g)": 0.89, "C2H4(g)": 0.1, "CH4(g)": 0.073, "SiH4(g)": 0.066}, "left_after_its_purge": {"Si*": 14, "Ru(cyclo[CH2CHCHCHCHCH])*": 1.3}, "change_in_solids": {"Ru2Si3(s)": 0.088}}]}, "simulated_window_up_to_400_°C": {"rev-vdW-DF2": "none", "r²SCAN+rVV10": "none", "optB88-vdW": "none", "RPBE": "none", "agreement": "No functional has one.", "rev-vdW-DF2, if every adsorbate crowds every other": "none", "self-limited growth, without the window's other conditions": {"rev-vdW-DF2": "375 to 400 °C", "r²SCAN+rVV10": "400 °C", "optB88-vdW": "325 to 400 °C", "RPBE": "none"}}}